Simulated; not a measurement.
{"material": "amorphous SiO₂/largely crystalline HfO₂ with an oxide layer of 75% Ag and 25% Ti", "family": "dipole layers between amorphous silica and largely crystalline hafnia", "design": {"dopant": "Ag", "codopant": "Ti", "share": 25}, "added_cations_1e14_per_cm2": {"Ag": 5.44, "Ti": 1.81}, "method": "Learned potentials made this structure. NEP89 quenched the two films, and PET-MAD relaxed them, and then, with every mass set to 25 u, melted the middle of the stack at 5000 K, held it at 3200 K for 4.5 ps, cooled it to 1400 K in 9 ps and then to 100 K, and relaxed it. r²SCAN at 500 eV (PAW, Γ point, dipole correction) then relaxed it for up to 12 steps, towards 0.12 eV/Å. Atoms tagged 0 stayed where the potentials put them, and those tagged 2 moved as one body. The undoped stacks' and crystalline oxides' values were calculated beforehand in the DFT code, with the same PAW files. A threshold shift is the vacuum step of a blank, which is the same stack with a layer of HfO₂, less this stack's.", "check_against_measurements": "This method missed its check: for six elements, differences between mean shifts were 0.32 V off, where 0.25 was allowed and predicting no change gives 0.44. That supports a large change's direction, and not its size. The other quantities are unchecked. No measured shift was compared for Ag. Measured with Ti alone, in other stacks: about +0.25 V for 1 nm of its oxide (Maeng et al., Applied Physics Letters 96, 082905, 2010).", "limits": "There is no silicon channel, gate metal or fixed charge, and the layer was put at the interface by hand. The potentials have no explicit long-range electrostatics. PET-MAD's energies favour large dipoles more than r²SCAN's do, so it probably exaggerates differences between layers. The slab's free faces can set its gap. The melt's height is fixed by an assumed volume for each oxide, which the added thickness mostly repeats.", "note": "This is one small glass. Its step scatters from glass to glass by 0.6 to 1.2 V, depending on the layer, so only the mean of many is a prediction. A state's shares are as the DFT code divides it among the atoms, and another division would give other shares.", "zero_of_the_shifts": "The blank only adds HfO₂ to HfO₂, which should shift nothing, yet its vacuum step lies 0.26 ± 0.05 V from that of the stack with no layer, for an unknown cause. So the zero of these shifts is unsure by about that much, and those from the blank were mostly more negative than the measured ones.", "threshold_shift_of_all_cells_V": {"mean": -0.882, "standard_error": 0.079, "cells": 122, "mean_from_the_stack_with_no_layer": -0.603}, "r2SCAN": {"vacuum_step_hafnia_less_silica_eV": -0.592, "slab_gap_eV": 2.127, "highest_filled_state_shares": {"O": 0.44, "Si": 0.0, "Hf": 0.04, "Ag": 0.52, "Ti": 0.0}, "lowest_empty_state_shares": {"O": 0.41, "Si": 0.04, "Hf": 0.04, "Ag": 0.39, "Ti": 0.13}, "threshold_shift_V": -0.292, "largest_force_left_eV_per_angstrom": 0.116, "dopants": {"Ag": {"effective_coordination_number": 2.85, "oxygen_bond_angstrom": 2.289, "share_of_its_oxygens_on_Si": 0.38, "share_of_its_oxygens_on_Hf": 0.75}, "Ti": {"effective_coordination_number": 3.98, "oxygen_bond_angstrom": 1.843, "share_of_its_oxygens_on_Si": 0.0, "share_of_its_oxygens_on_Hf": 1.0}}, "Si_O_Si_bridges": 46, "oxygens_on_one_Si": 4, "O_O_bonds": 0}, "structure_from_the_learned_potentials": {"cell_angstrom": [10.5, 10.5, 29.0], "elements": "O Si O O O O Si O O O Si O O Si O O Si Si Si O O Si O O O Si Si O Si O O O Si O O Si Si O O Si O Si O Si O O O O Si Si O O Si O O Si O O Si O O O O O O O Si O O O Si O O O Hf O O O O O Hf O O Hf O O Hf O O O Hf O O O Hf O O O Hf O Hf O O O O O O O O O O O Hf O O Hf Hf Hf O O Hf O O Hf Hf Hf Hf Hf Hf Hf O O O Hf Hf Hf O O O O O O Hf O Ag O Ti Ag O O O Ag Ag O O Ag Ag Ti O", "tags": "010010001011001101110100101100110100100110001000000100100001011101101111112212221112112212212112212111222112122222112122222121222111111121111212111111111111111", "positions_angstrom": [[7.891, 5.193, 6.58], [9.314, 1.892, 10.655], [6.822, 0.282, 8.31], [1.609, 0.13, 8.261], [1.871, 1.635, 10.559], [0.536, 1.276, 6.139], [8.693, 3.921, 7.244], [8.406, 7.182, 8.282], [3.517, 8.954, 12.2], [0.491, 7.145, 8.174], [8.746, 4.724, 10.338], [7.78, 1.798, 10.151], [2.058, 3.404, 5.63], [9.74, 7.282, 9.22], [9.617, 6.124, 10.4], [7.064, 8.895, 10.165], [4.563, 2.6, 8.519], [2.174, 8.165, 11.722], [4.151, 4.061, 13.449], [7.229, 4.946, 10.859], [5.439, 8.671, 8.013], [9.875, 9.497, 11.355], [3.94, 5.146, 5.492], [1.858, 6.798, 5.901], [4.884, 6.2, 10.14], [4.308, 0.776, 6.19], [5.889, 5.801, 11.337], [0.914, 9.246, 11.732], [6.03, 9.64, 9.164], [7.02, 7.79, 6.107], [6.044, 9.738, 12.426], [4.0, 1.022, 12.127], [7.302, 1.797, 8.576], [9.751, 8.758, 9.916], [4.41, 7.724, 5.746], [0.564, 7.515, 6.578], [7.067, 8.626, 11.759], [9.622, 7.086, 5.95], [4.414, 2.258, 5.442], [3.226, 2.193, 11.288], [9.6, 0.614, 11.624], [1.221, 1.483, 9.063], [6.127, 2.892, 8.617], [3.434, 6.524, 6.228], [5.141, 4.962, 12.501], [3.928, 3.719, 7.564], [5.436, 10.142, 5.833], [4.317, 1.161, 7.782], [8.194, 6.815, 6.701], [3.628, 3.622, 5.976], [8.135, 2.38, 7.292], [1.654, 7.155, 12.901], [0.884, 2.815, 6.56], [3.536, 6.479, 7.837], [10.131, 1.53, 9.322], [1.424, 10.497, 6.639], [8.848, 4.271, 8.805], [2.868, 0.084, 5.902], [5.616, 8.594, 6.397], [9.471, 3.458, 11.17], [0.703, 9.109, 6.32], [6.546, 7.134, 12.051], [3.039, 3.36, 12.409], [4.825, 10.126, 10.131], [10.112, 3.799, 6.471], [4.148, 2.635, 10.062], [3.317, 6.225, 9.473], [1.507, 2.741, 8.076], [2.561, 7.53, 10.28], [8.62, 8.883, 12.278], [4.57, 10.068, 11.738], [2.477, 4.953, 9.831], [10.147, 1.169, 15.281], [10.322, 3.221, 19.275], [10.206, 0.59, 22.029], [8.459, 9.974, 21.742], [0.039, 8.346, 19.312], [6.707, 9.652, 23.554], [8.458, 7.25, 21.55], [8.454, 2.001, 21.543], [9.989, 4.666, 18.006], [5.351, 9.064, 18.679], [7.366, 9.16, 15.976], [4.956, 8.504, 23.131], [1.582, 0.062, 17.445], [5.054, 2.877, 14.104], [1.455, 8.506, 23.135], [1.455, 4.728, 21.745], [10.246, 8.856, 16.424], [4.956, 9.975, 21.74], [8.455, 3.251, 23.129], [4.701, 0.41, 17.082], [8.457, 4.725, 21.742], [3.272, 5.989, 19.971], [8.58, 7.334, 19.447], [3.207, 1.959, 23.498], [3.211, 7.21, 23.507], [8.821, 0.909, 17.63], [6.706, 5.839, 22.034], [3.197, 0.712, 19.886], [3.138, 5.385, 16.597], [10.055, 0.616, 19.889], [4.954, 4.727, 21.743], [6.703, 7.211, 23.502], [6.705, 1.959, 23.496], [2.875, 8.227, 18.857], [10.186, 3.818, 16.279], [4.952, 7.252, 21.547], [6.708, 1.63, 16.316], [4.954, 2.001, 21.542], [10.202, 1.958, 23.501], [1.455, 9.976, 21.742], [3.206, 0.59, 22.028], [1.453, 7.254, 21.552], [3.45, 4.867, 14.644], [6.735, 10.454, 17.692], [8.457, 8.504, 23.133], [0.906, 7.804, 14.723], [3.205, 9.652, 23.555], [1.452, 2.003, 21.545], [4.954, 3.251, 23.128], [10.208, 9.65, 23.558], [10.203, 7.208, 23.511], [1.512, 6.88, 19.452], [10.205, 5.841, 22.036], [8.706, 2.454, 16.031], [1.454, 3.254, 23.131], [6.708, 0.588, 22.027], [3.205, 5.842, 22.035], [4.664, 2.122, 15.954], [10.102, 5.94, 19.866], [1.48, 5.44, 17.951], [6.934, 0.875, 19.502], [8.647, 2.047, 19.415], [4.842, 7.2, 19.301], [3.447, 10.092, 18.411], [6.705, 4.4, 23.556], [6.729, 6.455, 19.754], [1.587, 9.637, 14.536], [4.073, 3.568, 17.11], [4.644, 6.254, 17.538], [10.205, 4.399, 23.558], [10.23, 9.992, 18.245], [3.204, 4.4, 23.558], [6.9, 2.309, 12.749], [8.141, 3.512, 17.966], [1.361, 0.571, 15.578], [8.434, 10.396, 14.318], [8.25, 8.975, 18.34], [8.781, 6.452, 17.584], [2.774, 1.622, 15.372], [8.772, 5.166, 14.37], [1.373, 5.135, 11.709], [9.413, 7.146, 14.781], [2.13, 6.972, 15.885], [2.012, 2.667, 19.413], [6.152, 4.408, 17.905], [8.675, 7.948, 16.314], [8.148, 3.163, 14.306]]}, "structure_after_r2SCAN": {"cell_angstrom": [10.5, 10.5, 29.0], "elements": "O Si O O O O Si O O O Si O O Si O O Si Si Si O O Si O O O Si Si O Si O O O Si O O Si Si O O Si O Si O Si O O O O Si Si O O Si O O Si O O Si O O O O O O O Si O O O Si O O O Hf O O O O O Hf O O Hf O O Hf O O O Hf O O O Hf O O O Hf O Hf O O O O O O O O O O O Hf O O Hf Hf Hf O O Hf O O Hf Hf Hf Hf Hf Hf Hf O O O Hf Hf Hf O O O O O O Hf O Ag O Ti Ag O O O Ag Ag O O Ag Ag Ti O", "tags": "010010001011001101110100101100110100100110001000000100100001011101101111112212221112112212212112212111222112122222112122222121222111111121111212111111111111111", "positions_angstrom": [[7.891, 5.193, 6.58], [9.336, 1.874, 10.644], [6.822, 0.282, 8.31], [1.609, 0.13, 8.261], [1.849, 1.619, 10.561], [0.536, 1.276, 6.139], [8.693, 3.921, 7.244], [8.406, 7.182, 8.282], [3.589, 8.816, 12.131], [0.491, 7.145, 8.174], [8.79, 4.723, 10.333], [7.798, 1.785, 10.147], [2.058, 3.404, 5.63], [9.74, 7.282, 9.22], [9.657, 6.124, 10.391], [7.077, 8.895, 10.147], [4.563, 2.6, 8.519], [2.22, 8.072, 11.662], [4.3, 3.935, 13.334], [7.277, 4.964, 10.819], [5.439, 8.671, 8.013], [9.918, 9.459, 11.336], [3.94, 5.146, 5.492], [1.858, 6.798, 5.901], [4.935, 6.222, 10.089], [4.308, 0.776, 6.19], [5.935, 5.799, 11.281], [0.943, 9.139, 11.726], [6.03, 9.64, 9.164], [7.02, 7.79, 6.107], [6.066, 9.727, 12.402], [3.93, 0.908, 12.123], [7.302, 1.797, 8.576], [9.765, 8.766, 9.882], [4.41, 7.724, 5.746], [0.564, 7.515, 6.578], [7.087, 8.611, 11.736], [9.622, 7.086, 5.95], [4.414, 2.258, 5.442], [3.232, 2.11, 11.277], [9.666, 0.577, 11.579], [1.221, 1.483, 9.063], [6.127, 2.892, 8.617], [3.434, 6.524, 6.228], [5.194, 4.903, 12.388], [3.928, 3.719, 7.564], [5.436, 10.142, 5.833], [4.317, 1.161, 7.782], [8.194, 6.815, 6.701], [3.628, 3.622, 5.976], [8.135, 2.38, 7.292], [1.775, 6.989, 12.785], [0.884, 2.815, 6.56], [3.536, 6.479, 7.837], [10.127, 1.536, 9.288], [1.424, 10.497, 6.639], [8.848, 4.271, 8.805], [2.868, 0.084, 5.902], [5.616, 8.594, 6.397], [9.51, 3.445, 11.145], [0.703, 9.109, 6.32], [6.558, 7.127, 12.029], [3.1, 3.281, 12.385], [4.826, 10.117, 10.119], [10.112, 3.799, 6.471], [4.164, 2.545, 10.061], [3.36, 6.199, 9.46], [1.507, 2.741, 8.076], [2.566, 7.499, 10.192], [8.646, 8.846, 12.234], [4.577, 9.998, 11.721], [2.576, 4.896, 9.835], [10.473, 0.939, 15.05], [10.687, 2.912, 19.009], [10.571, 0.292, 21.776], [8.823, 9.675, 21.489], [0.376, 8.053, 19.036], [7.071, 9.353, 23.301], [8.822, 6.952, 21.297], [8.818, 1.702, 21.289], [10.331, 4.391, 17.788], [5.678, 8.817, 18.437], [7.589, 8.848, 15.77], [5.32, 8.206, 22.878], [1.874, -0.227, 17.196], [5.265, 2.763, 13.919], [1.819, 8.208, 22.882], [1.819, 4.429, 21.491], [10.472, 8.603, 16.171], [5.32, 9.676, 21.486], [8.82, 2.953, 22.875], [5.026, 0.181, 16.858], [8.821, 4.427, 21.489], [3.636, 5.71, 19.709], [8.921, 7.049, 19.206], [3.571, 1.661, 23.245], [3.575, 6.912, 23.254], [9.139, 0.637, 17.38], [7.07, 5.541, 21.78], [3.548, 0.378, 19.632], [3.459, 5.18, 16.482], [10.398, 0.32, 19.637], [5.318, 4.428, 21.49], [7.067, 6.913, 23.249], [7.069, 1.661, 23.243], [3.222, 7.941, 18.616], [10.495, 3.607, 16.026], [5.316, 6.953, 21.294], [7.032, 1.383, 16.063], [5.318, 1.702, 21.289], [10.566, 1.66, 23.248], [1.82, 9.677, 21.488], [3.57, 0.292, 21.774], [1.817, 6.955, 21.299], [3.63, 4.722, 14.544], [7.037, 10.191, 17.474], [8.822, 8.205, 22.88], [1.168, 7.583, 14.662], [3.569, 9.354, 23.302], [1.816, 1.704, 21.292], [5.319, 2.953, 22.875], [10.572, 9.352, 23.305], [10.567, 6.91, 23.257], [1.861, 6.609, 19.228], [10.57, 5.543, 21.783], [9.045, 2.221, 15.818], [1.818, 2.955, 22.877], [7.072, 0.29, 21.774], [3.569, 5.543, 21.782], [4.984, 1.904, 15.767], [10.442, 5.654, 19.62], [1.807, 5.141, 17.76], [7.284, 0.6, 19.27], [9.004, 1.759, 19.182], [5.193, 6.951, 19.077], [3.762, 9.803, 18.135], [7.069, 4.101, 23.303], [7.077, 6.172, 19.508], [1.925, 9.38, 14.389], [4.389, 3.338, 16.922], [5.036, 6.045, 17.294], [10.569, 4.1, 23.305], [10.538, 9.709, 18.002], [3.568, 4.101, 23.305], [7.066, 1.981, 12.718], [8.48, 3.241, 17.752], [1.692, 0.349, 15.357], [8.642, 10.234, 14.281], [8.565, 8.691, 18.102], [9.086, 6.158, 17.351], [3.113, 1.391, 15.17], [9.087, 4.902, 14.071], [1.397, 4.964, 11.682], [9.675, 6.858, 14.588], [2.419, 6.796, 15.822], [2.401, 2.357, 19.132], [6.51, 4.186, 17.632], [8.906, 7.649, 16.101], [8.455, 2.903, 14.087]]}, "run_times": ["melt and quench of 2 cells with the learned potential PET-MAD, 64 runs (159 atoms): 2,038 to 5,096 s each on 4 vCPUs (AMD EPYC, Intel Xeon).", "r²SCAN relaxation, 122 runs (159 atoms): 91 to 1,051 s each on 16 vCPUs (AMD EPYC, Intel Xeon).", "HSE06 single point, 4 runs (159 atoms): 439 to 852 s each on 16 vCPUs (AMD EPYC, Intel Xeon)."]}